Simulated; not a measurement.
{"formula": "Nb2MnAl3", "space_group": "P6_3/mmc", "property": "relaxed structure and formation energy", "method": {"name": "r²SCAN", "program": "dft", "known_error": "On magnetic metals in our tests, it missed measured formation enthalpies by 0.08 eV per atom and volumes by 2% on average. Its competing phases and elements may have used any of our builds. Put on one zero, their energies agreed within 0.13 meV per atom in nine of ten, but about one magnetic run in fifty ended in another state."}, "notes": ["A learned potential took the relaxation's first steps, and DFT finished it. No distortion of lower symmetry was looked for, except any that an order of spins or orbitals brings, so the crystal may be unstable against one.", "The hull is built from a list of measured and predicted phases of these elements, in the same method. Most of those were relaxed by a learned potential and then loosely by DFT, which in a few left the potential's cell as it was.", "In our tests the cohesive energies of 22 transition metals missed by 0.4 eV per atom on average, and a compound carries its elements' errors in proportion.", "The states at the Fermi level are averaged over about 0.1 eV.", "The formation energy is relative to bcc Nb, antiferromagnetic δ-Mn (lower in r²SCAN than its usual form) and fcc Al.", "Our list of phases has no other structure of this formula, so none was compared.", "r²SCAN can give a metal moments that are too large, or that the real one lacks, and can choose the wrong order."], "caution": "Some of these results are doubtful; see the notes after them.", "values": {"formation_energy_eV_per_atom": -0.404, "energy_above_hull_meV_per_atom": 0, "cohesive_energy_eV_per_atom": 4.88, "band_gap_eV": 0.0, "states_at_fermi_level_per_eV_per_atom": 0.51, "unenhanced_sommerfeld_coefficient_mJ_per_K2_per_mol_of_atoms": 1.2, "density_g_per_cm3": 5.73, "volume_Å3_per_atom": 15.54, "magnetic_order": "antiferromagnetic", "kind_of_order_is_decided_in_this_method": true, "net_moment_μB_per_formula_unit": 0.0, "dimensions_of_bonding": 3, "is_polar": false, "nearest_neighbours_Å": {"Al–Al": 2.53, "Mn–Al": 2.54, "Nb–Al": 2.94}, "neighbours": {"Nb": "9 Al (3 at 2.94 and 6 at 2.99 Å), 3 Mn at 3.00 Å and 4 Nb (1 at 3.08 and 3 at 3.13 Å)", "Mn": "6 Al at 2.54 Å and 6 Nb at 3.00 Å [icosahedron]", "Al": "4 Al (2 at 2.53 and 2 at 2.60 Å), 2 Mn at 2.54 Å and 6 Nb (2 at 2.94 and 4 at 2.99 Å) [icosahedron]"}, "lowest_mixture_of_other_formulas": [{"formula": "Nb2Al", "space_group": "P4_2/mnm", "share_of_atoms": 0.4, "formation_energy_eV_per_atom": -0.349, "structure_is_from": "the Materials Project"}, {"formula": "MnAl", "space_group": "P4/mmm", "share_of_atoms": 0.333, "formation_energy_eV_per_atom": -0.324, "structure_is_from": "the Materials Project"}, {"formula": "NbAl3", "space_group": "I4/mmm", "share_of_atoms": 0.267, "formation_energy_eV_per_atom": -0.481, "structure_is_from": "the Materials Project"}], "energy_above_that_mixture_meV_per_atom": -29}, "structure": {"cell": {"a": 5.128, "c": 8.188}, "sites": [["Nb", "4f", "1/3", "2/3", 0.0622], ["Mn", "2a", 0, 0, 0], ["Al", "6h", 0.8311, 0.6622, 0.25]], "relaxed_in": "r²SCAN", "before_relaxation": {"source": "a calculated one from the Alexandria database", "space_group": "P6_3/mmc", "cell": {"a": 5.106, "c": 8.067}, "sites": [["Nb", "4f", "1/3", "2/3", 0.0647], ["Mn", "2a", 0, 0, 0], ["Al", "6h", 0.8333, 0.6666, 0.25]]}}, "notes_on_the_results": {"notes": ["A non-collinear magnetic order, of which none was calculated, is likely to be lower.", "In its magnetic order, a distortion strains the crystal by up to 0.3%, which is averaged out in the structure that is given."]}, "run_times": {"relaxation_and_ground_state": ["The learned potential PET-OMat, first guess at the structure, which DFT may not use (12 atoms): 8 s on 4 vCPUs (Intel Xeon).", "r²SCAN single point, 3 runs (12 atoms, spin-polarised): from 10 s (75 k-points) to 14 s (384 k-points, light settings) on 4 vCPUs (AMD EPYC), summing to 37 s.", "r²SCAN single point, 9 runs (spin-polarised): from 6 s (12 atoms, 320 k-points, light settings) to 31 s (24 atoms, 256 k-points, light settings) on 16 vCPUs (AMD EPYC), summing to 2.1 min.", "r²SCAN relaxation, 2 runs (spin-polarised): 14 s (12 atoms, 320 k-points, 6 steps) and 16 s (24 atoms, 108 k-points, 5 steps) on 16 vCPUs (AMD EPYC).", "r²SCAN single point with band energies (24 atoms, 224 k-points, bands at 135 k-points, spin-polarised): 37 s on 16 vCPUs (AMD EPYC).", "Together these used 55 vCPU-minutes."]}}